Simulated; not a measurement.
{"formula": "Rb3CoF6", "space_group": "C2/m", "property": "band gap and magnetic moments under pressure", "method": {"name": "r²SCAN+U (U = 2.3 eV on Co), from cells of slightly less and more volume with the shape and atoms relaxed, at 0 K", "program": "dft", "known_error": "In our tests of r²SCAN on nine mostly stiff crystals without moments, the gap's dE/d ln V was on average 1.0 eV from the measured one and its dE/dP 7 meV per GPa, though a soft crystal's error per GPa can be many times that, and those tests say nothing of a magnet's slopes."}, "notes": ["The remaining notes are on the crystal's structure and ground state.", "In our tests on five chlorides and bromides, the gap in r²SCAN with a U was up to 1.5 eV too narrow. We have tested no fluoride, whose gap may be several eV too narrow.", "r²SCAN+U can choose the wrong magnetic order, or give one to a crystal that really has none.", "With a U, an order of the d orbitals can distort a crystal far more than it really does."], "caution": "Some of these results are doubtful; see the notes after them.", "values": {"gap_slope_with_pressure_meV_per_GPa": 2.0, "gap_slope_with_log_volume_eV": -0.07, "least_direct_gap_slope_with_log_volume_eV": -0.07, "log_moment_slope_with_log_volume": 0.01, "hydrostatic_bulk_modulus_GPa": 37.4}, "structure": {"cell": {"a": 10.782, "b": 6.225, "c": 6.488, "beta": 123.04}, "sites": [["Rb", "2a", 0, 0, 0], ["Rb", "4i", 0.2416, 0, 0.7348], ["Co", "2d", 0, 0.5, 0.5], ["F", "4i", 0.2958, 0, 0.2163], ["F", "8j", 0.0475, 0.2803, 0.3483]], "relaxed_in": "r²SCAN+U (U = 2.3 eV on Co)", "starting_structure": "a calculated one from the Materials Cloud three-dimensional crystals database, as copied in the data set Massive Atomic Diversity"}, "ground_state": {"method": "r²SCAN+U", "program": "dft", "energy_above_hull_meV_per_atom": 0, "band_gap_eV": 2.58, "magnetic_order": "antiferromagnetic"}, "notes_on_the_results": {"notes": ["With 2% less and more volume (steps of 0.02 in ln V), and the shape and atoms relaxed, in the same magnetic order, the pressure changes by +0.78 and −0.71 GPa, which is a bulk modulus of 37.4 GPa. Each 1% of volume changes a by 0.38%, b by 0.45% and c by 0.19%, and the angles too.", "The r²SCAN+U gap changes by +1 meV when squeezed and by −2 meV when stretched, so dE/d ln V is −0.07 eV and dE/dP is 2.0 meV per GPa.", "The gap stays direct, so the least direct gap has nearly the same slope.", "The integral of the spin density's size, which is 0.41 μB per atom, changes by −0.02% when squeezed and by +0.01% when stretched, so d ln m/d ln V is 0.01.", "Its elastic constants didn't settle whether the structure is mechanically stable, and these results are for it with its symmetry kept.", "A slope of under 1 eV in the volume is within the method's error, so even its sign is unsure.", "The remaining notes are on the crystal's structure and ground state.", "The crystal's relaxation began in space group Fm-3m with 10 atoms in the primitive cell, and didn't keep that symmetry."]}, "run_times": {"this_property": ["r²SCAN+U relaxation in a fixed cell, 9 runs (20 atoms, 108 k-points, spin-polarised): from 20 s (2 steps) to 73 s (5 steps) on 16 vCPUs (AMD EPYC), summing to 5.2 min.", "r²SCAN+U single point with band energies, 3 runs (20 atoms, 108 k-points, bands at 41 k-points, spin-polarised): 21 to 23 s each on 16 vCPUs (AMD EPYC), summing to 65 s.", "Together these used 1.7 vCPU-hours."]}}